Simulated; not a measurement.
{"formula": "AcGaSe2", "space_group": "P2_1/m", "property": "spin–orbit splittings at the band edges", "method": {"name": "r²SCAN with spin–orbit coupling", "program": "dft", "known_error": "In our tests on 11 semiconductors with no atom heavier than tellurium, r²SCAN's split-off energies were typically 5% under the measured ones (in Carrier and Wei, arXiv:cond-mat/0403409), while its gaps are usually too narrow, and its spin splittings have had only one test against measurement (Sakano et al., arXiv:1205.3005)."}, "notes": ["The bands, and so the gap, were made self-consistent with spin–orbit coupling, with no atom moved.", "The crystal has an inversion, which with time reversal keeps every level twofold, so no band's spins are split.", "Coordinates of k are in the reciprocal axes of the conventional cell.", "The remaining notes are on the crystal's structure and ground state.", "The gap in r²SCAN+rVV10 is typically 20 to 30% too narrow, by our tests."], "structure": {"cell": {"a": 6.065, "b": 4.473, "c": 8.381, "beta": 110.16}, "sites": [["Ga", "2e", 0.2091, 0.25, 0.1852], ["Ac", "2e", 0.3507, 0.25, 0.7053], ["Se", "2e", 0.7752, 0.25, 0.0696], ["Se", "2e", 0.7923, 0.25, 0.5797]], "relaxed_in": "r²SCAN+rVV10", "starting_structure": "a calculated one from the Alexandria database"}, "values": {"r²SCAN_gap_without_the_coupling_eV": 2.08, "r²SCAN_gap_with_the_coupling_eV": 2.07, "valence_top_at": "near k = (0.29, 0, −0.57)", "conduction_bottom_at": "near k = (0.29, 0, −0.04)", "valence_spin_splitting_meV": 0, "valence_spin_splitting_coefficient_α_eV_Å": 0, "conduction_spin_splitting_meV": 0, "conduction_spin_splitting_coefficient_α_eV_Å": 0}, "ground_state": {"method": "r²SCAN+rVV10", "program": "dft", "energy_above_hull_meV_per_atom": 57, "magnetic_order": "none"}, "notes_on_the_results": {"notes": ["Without the coupling, neither edge is a threefold level that lies clear of the other bands, so no split-off energy is given."]}, "run_times": {"this_property": ["r²SCAN single point, 2 runs (8 atoms): 23 s (50 k-points) and 57 s (200 k-points) on 4 vCPUs (Intel Xeon).", "r²SCAN single point with band energies, 4 runs (8 atoms, 50 k-points): from 30 s (bands at 20 k-points) to 55 s (bands at 89 k-points) on 4 vCPUs (Intel Xeon), summing to 2.7 min.", "r²SCAN+SOC single point with band energies (8 atoms, 50 k-points, with a search for the band edges over many further k-points): 7.4 min on 16 vCPUs (Intel Xeon).", "Together these used 2.3 vCPU-hours."]}}